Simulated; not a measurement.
{"series": "Core levels of the products of the adsorption of compounds of Al on AlN(0001), with three F for every four top Al atoms", "what_changes": "the ligands", "about": "These values are gathered from the members' own records, and the series may have further members that aren't given here. A pair of members is compared in the methods that have both. The methods disagree on it if two put it in opposite orders, each by more than any stated margin, and it's otherwise too close to tell if one is within that margin. Signs are counted likewise. A percentage is null where the mean size is within the margin. Agreement between methods doesn't show that they're right.", "quantities": [{"quantity": "Al 2p3/2 binding energy from the clean face's vacuum level, in eV", "methods_and_checks": ["Plane-wave PAW DFT in VASP 6.6.1, as the difference of total energies with and without a core hole, corrected on a surface for the hole's periodic images. Each functional takes the same structure, which r²SCAN+rVV10 in our DFT code relaxed, mostly from a learned potential's proposal. Each element's binding energies are tied to one measured line, so the functionals' agreement on their size shows little, and it's their changes between members that test them. The runs have a frozen core, and on our test molecules r²SCAN's 2p shifts of Al, Si, P and S were on average 6 to 7% larger than all-electron PySCF's, by up to 0.6 eV, and some metals' were off by as large a share or more. A small shift whose initial- and final-state parts nearly cancel can be off by a larger one. A member with unlike atoms of an element gives the sort that its note names. Unless the quantity names an element, that atom can be of another element from one member to the next, as the one that binds comes first. Outside metals each face has its own zero, its vacuum level, so a change of binding energy between faces includes that of their potentials, and spectra wouldn't show it as it stands. Members can differ in their site and coverage, and their own records have the known errors."], "members": [{"member": "AlCl3", "note": "2p3/2 of Al in AlCl2, bonded to 2 Cl, and to 2 F of the surface; its own record has a doubt; its sort is unchecked against measurements", "r²SCAN": 82.58, "HSE06": 82.59, "PBEsol": 82.28}, {"member": "AlMe2Cl", "note": "2p3/2 of Al in C2H6Al, bonded to 2 C, and to 2 F of the surface; its own record has a doubt; its sort is unchecked against measurements", "r²SCAN": 81.49, "HSE06": 81.52, "PBEsol": 81.3}], "agreement": {"margin": 0.1, "all methods": {"on_each_member's_sign": {"agree": 2, "disagree": 0}, "on_each_pair's_order": {"agree": 1, "disagree": 0}}, "HSE06 against r²SCAN": {"on_each_member's_sign": {"agree": 2, "disagree": 0}, "on_each_pair's_order": {"agree": 1, "disagree": 0}, "mean_difference": 0.02, "mean_absolute_difference_as_percent_of_the_mean_size": 0.0, "mean_absolute_difference_in_changes_between_members_as_percent_of_their_mean_size": 1.8}, "PBEsol against r²SCAN": {"on_each_member's_sign": {"agree": 2, "disagree": 0}, "on_each_pair's_order": {"agree": 1, "disagree": 0}, "mean_difference": -0.245, "mean_absolute_difference_as_percent_of_the_mean_size": 0.3, "mean_absolute_difference_in_changes_between_members_as_percent_of_their_mean_size": 10.1}}}, {"quantity": "shift of the named atom's line from the free molecule's, in eV", "methods_and_checks": ["Plane-wave PAW DFT in VASP 6.6.1, as the difference of total energies with and without a core hole, corrected on a surface for the hole's periodic images. Each functional takes the same structure, which r²SCAN+rVV10 in our DFT code relaxed, mostly from a learned potential's proposal. Each element's binding energies are tied to one measured line, so the functionals' agreement on their size shows little, and it's their changes between members that test them. The runs have a frozen core, and on our test molecules r²SCAN's 2p shifts of Al, Si, P and S were on average 6 to 7% larger than all-electron PySCF's, by up to 0.6 eV, and some metals' were off by as large a share or more. A small shift whose initial- and final-state parts nearly cancel can be off by a larger one. A member with unlike atoms of an element gives the sort that its note names. Unless the quantity names an element, that atom can be of another element from one member to the next, as the one that binds comes first. Outside metals each face has its own zero, its vacuum level, so a change of binding energy between faces includes that of their potentials, and spectra wouldn't show it as it stands. Members can differ in their site and coverage, and their own records have the known errors."], "members": [{"member": "AlCl3", "note": "2p3/2 of Al in AlCl2, bonded to 2 Cl, and to 2 F of the surface; counted from free AlCl3's Al bonded to 3 Cl; its own record has a doubt; its sort is unchecked against measurements", "r²SCAN": -0.06, "HSE06": -0.05, "PBEsol": -0.13}, {"member": "AlMe2Cl", "note": "2p3/2 of Al in C2H6Al, bonded to 2 C, and to 2 F of the surface; counted from free AlMe2Cl's Al bonded to 2 C and Cl; its own record has a doubt; its sort is unchecked against measurements", "r²SCAN": 1.04, "HSE06": 1.08, "PBEsol": 0.93}], "agreement": {"margin": 0.1, "all methods": {"on_each_member's_sign": {"agree": 1, "disagree": 0, "too_close_to_tell": 1}, "on_each_pair's_order": {"agree": 1, "disagree": 0}}, "HSE06 against r²SCAN": {"on_each_member's_sign": {"agree": 1, "disagree": 0, "too_close_to_tell": 1}, "on_each_pair's_order": {"agree": 1, "disagree": 0}, "mean_difference": 0.025, "mean_absolute_difference_as_percent_of_the_mean_size": 4.5, "mean_absolute_difference_in_changes_between_members_as_percent_of_their_mean_size": 2.7}, "PBEsol against r²SCAN": {"on_each_member's_sign": {"agree": 1, "disagree": 0, "too_close_to_tell": 1}, "on_each_pair's_order": {"agree": 1, "disagree": 0}, "mean_difference": -0.09, "mean_absolute_difference_as_percent_of_the_mean_size": 16.4, "mean_absolute_difference_in_changes_between_members_as_percent_of_their_mean_size": 3.6}}}, {"quantity": "Cl 2p3/2 binding energy from the clean face's vacuum level, in eV", "methods_and_checks": ["Plane-wave PAW DFT in VASP 6.6.1, as the difference of total energies with and without a core hole, corrected on a surface for the hole's periodic images. Each functional takes the same structure, which r²SCAN+rVV10 in our DFT code relaxed, mostly from a learned potential's proposal. Each element's binding energies are tied to one measured line, so the functionals' agreement on their size shows little, and it's their changes between members that test them. The runs have a frozen core, and on our test molecules r²SCAN's 2p shifts of Al, Si, P and S were on average 6 to 7% larger than all-electron PySCF's, by up to 0.6 eV, and some metals' were off by as large a share or more. A small shift whose initial- and final-state parts nearly cancel can be off by a larger one. A member with unlike atoms of an element gives the sort that its note names. Unless the quantity names an element, that atom can be of another element from one member to the next, as the one that binds comes first. Outside metals each face has its own zero, its vacuum level, so a change of binding energy between faces includes that of their potentials, and spectra wouldn't show it as it stands. Members can differ in their site and coverage, and their own records have the known errors."], "members": [{"member": "AlCl3", "note": "2p3/2 of Cl, bonded to Al of the surface; its own record has a doubt; its sort is unchecked against measurements", "r²SCAN": 204.55, "HSE06": 204.56, "PBEsol": 204.58}, {"member": "AlMe2Cl", "note": "2p3/2 of Cl, bonded to Al of the surface; its own record has a doubt; its sort is unchecked against measurements", "r²SCAN": 204.63, "HSE06": 204.65, "PBEsol": 204.66}], "agreement": {"margin": 0.1, "all methods": {"on_each_member's_sign": {"agree": 2, "disagree": 0}, "on_each_pair's_order": {"agree": 0, "disagree": 0, "too_close_to_tell": 1}}, "HSE06 against r²SCAN": {"on_each_member's_sign": {"agree": 2, "disagree": 0}, "on_each_pair's_order": {"agree": 0, "disagree": 0, "too_close_to_tell": 1}, "mean_difference": 0.015, "mean_absolute_difference_as_percent_of_the_mean_size": 0.0, "mean_absolute_difference_in_changes_between_members_as_percent_of_their_mean_size": null}, "PBEsol against r²SCAN": {"on_each_member's_sign": {"agree": 2, "disagree": 0}, "on_each_pair's_order": {"agree": 0, "disagree": 0, "too_close_to_tell": 1}, "mean_difference": 0.03, "mean_absolute_difference_as_percent_of_the_mean_size": 0.0, "mean_absolute_difference_in_changes_between_members_as_percent_of_their_mean_size": null}}}, {"quantity": "shift from the substrate's own line, of a surface atom that the species has changed, in eV", "methods_and_checks": ["Plane-wave PAW DFT in VASP 6.6.1, as the difference of total energies with and without a core hole, corrected on a surface for the hole's periodic images. Each functional takes the same structure, which r²SCAN+rVV10 in our DFT code relaxed, mostly from a learned potential's proposal. Each element's binding energies are tied to one measured line, so the functionals' agreement on their size shows little, and it's their changes between members that test them. The runs have a frozen core, and on our test molecules r²SCAN's 2p shifts of Al, Si, P and S were on average 6 to 7% larger than all-electron PySCF's, by up to 0.6 eV, and some metals' were off by as large a share or more. A small shift whose initial- and final-state parts nearly cancel can be off by a larger one. A member with unlike atoms of an element gives the sort that its note names. Unless the quantity names an element, that atom can be of another element from one member to the next, as the one that binds comes first. Outside metals each face has its own zero, its vacuum level, so a change of binding energy between faces includes that of their potentials, and spectra wouldn't show it as it stands. Members can differ in their site and coverage, and their own records have the known errors."], "members": [{"member": "AlCl3", "note": "2p3/2 of surface Al bonded to 3 N, and to Cl of the species; the mean of 1 at -0.13 and 1 at 0.34 in r²SCAN; its own record has a doubt; its sort is unchecked against measurements. Its polar slab has a field that, by a PBEsol test of one ending, lowers the top's lines against the substrate's own by roughly 0.55 eV, which can be most of a shift.", "r²SCAN": 0.11, "HSE06": 0.1, "PBEsol": 0.08}, {"member": "AlMe2Cl", "note": "2p3/2 of surface Al bonded to 3 N, and to C of the species; its own record has a doubt; its sort is unchecked against measurements. Its polar slab has a field that, by a PBEsol test of one ending, lowers the top's lines against the substrate's own by roughly 0.55 eV, which can be most of a shift.", "r²SCAN": 0.04, "HSE06": 0.05, "PBEsol": 0.03}], "agreement": {"margin": 0.1, "all methods": {"on_each_member's_sign": {"agree": 0, "disagree": 0, "too_close_to_tell": 2}, "on_each_pair's_order": {"agree": 0, "disagree": 0, "too_close_to_tell": 1}}, "HSE06 against r²SCAN": {"on_each_member's_sign": {"agree": 0, "disagree": 0, "too_close_to_tell": 2}, "on_each_pair's_order": {"agree": 0, "disagree": 0, "too_close_to_tell": 1}, "mean_difference": 0.0, "mean_absolute_difference_as_percent_of_the_mean_size": null, "mean_absolute_difference_in_changes_between_members_as_percent_of_their_mean_size": null}, "PBEsol against r²SCAN": {"on_each_member's_sign": {"agree": 0, "disagree": 0, "too_close_to_tell": 2}, "on_each_pair's_order": {"agree": 0, "disagree": 0, "too_close_to_tell": 1}, "mean_difference": -0.02, "mean_absolute_difference_as_percent_of_the_mean_size": null, "mean_absolute_difference_in_changes_between_members_as_percent_of_their_mean_size": null}}}]}